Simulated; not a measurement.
{"fragment": "Rh(CH2CHCH2)(CO)2", "formula": "RhC5H5O2", "covered_by": "CH2CHCH2*, 2 in the cell, or 1.9 a nm²", "face": "Rh(211)", "about": "Part of a network of reactions for the thermal atomic layer deposition of Rh on itself. The slab was cut from the crystal at rev-vdW-DF2's lattice (a = 3.811 Å), and is 8.4 Å thick, with its lowest 50% of atoms held. It has (111) terraces three atoms wide, between (100) steps. In rev-vdW-DF2's tests of this slab with Cl, CO and an adatom, a finer k-mesh than the energies' moved an energy of adsorption by up to 0.02 eV (1.3%), a wider cell (where the site was the same) by 0.006 eV (0.4%), and more held layers by 0.03 eV (1.7%), where the percentages are of those energies' mean size. The clean slab has no moment in rev-vdW-DF2, but r²SCAN+rVV10 has a magnetic state that is 2 meV an atom lower, which isn't used.", "method": "Plane-wave PAW DFT in our DFT code. rev-vdW-DF2 made the structures and vibrations, from starts that learned potentials proposed, and r²SCAN+rVV10, optB88-vdW and RPBE are single points on those structures. optB88-vdW is close kin to rev-vdW-DF2, so their agreement shows little. RPBE has no dispersion, so it binds large fragments too weakly, to the slab and to each other. A star marks what is adsorbed. Energies are electronic, with no zero-point energy unless they say so. PET-MAD ran with D3 dispersion. The slab is Rh72, with its lowest 36 atoms held, in a cell of 1.07 nm² by 25 Å, with a dipole correction. Its k-mesh is 2×2 shifted for structures and 3×3 for energies, which are extrapolated from a Gaussian smearing of 0.2 eV. Each energy had a search for lower electronic states. rev-vdW-DF2's also tested for a magnet, and the other methods have spin only where it found one. In a bond or a structure the slab's atoms are marked (s) and the layer's (l), and z is from the slab's highest atom under the layer alone. Atoms count as bonded within 1.22 times the sum of their covalent radii plus 0.1 Å, and hollows of different stacking aren't told apart. Wavenumbers are with the slab held still, so by the reduced mass the stretch of a bond to one of its atoms is too low, by up to about half where that atom is much the lighter. The layer is held still too, so the stretch of a heavy atom's bond to one of its light atoms can be several times too low. The layer's copies are spectators, and whatever the equation names is added to them. Every structure has that same count, which stay whole on the slab but are arranged anew, and its energy is taken against the layer alone, as its own search arranged it, which needn't be the lowest way. What is added can squeeze the spectators into the rest of a small cell, which can cost more than on a wide face at this coverage. Only a metal atom that is added, bare or in a complex, may bond to spectators, and not if one of its ligands is their like. Any other bond to one counts as another species, and so as another step. Whether such a layer would form, or last at a process's temperature, isn't tested here.", "the_layer_alone_in_rev-vdW-DF2": {"copies_by_their_bonds": {"C to 1 Rh (×2); C to 2 Rh": 2}}, "known_errors": ["Against 9 binding energies of H, O and small molecules on Ru, Rh and Ir, derived from measurements, the mean absolute error was 0.33 eV (29% of the mean size) in rev-vdW-DF2, 0.49 (43%) in r²SCAN+rVV10, 0.33 (29%) in optB88-vdW and 0.29 (25%) in RPBE. In rev-vdW-DF2, all of them were too strong. RPBE's error is mostly that of NH₃ and two alkanes, which it binds too weakly or not at all. In rev-vdW-DF2, 7 differences between them of over 0.2 eV (0.61 on average) were 25% off, and 100% had the right sign. So rev-vdW-DF2 missed our pass mark (0.2 eV and 25%, with differences under 50% off and 85% right in sign). Trends between faces are barely tested. No measured case had a halogen, a precursor or a large ligand, or was on Mo or a compound.", "In all 26 whole reactions that were checked against tabulated enthalpies (of metal halides, carbonyls and RuO₄), all four methods put the way from the gaseous precursor to the film too far uphill, by a mean 1.6 to 1.9 eV a molecule (47% to 57% of the mean size). Their spread doesn't show this error, and how it's shared among the steps is unknown.", "That check is of clean faces. Among spectators only two values were checked, water's binding among O on Ru and CO's barrier to burning among O on Rh (with 0.44 of a layer, against the measured 0.5), and the mean absolute error was 0.18 eV (20% of the mean size) in rev-vdW-DF2, 0.33 (37%) in r²SCAN+rVV10, 0.18 (21%) in optB88-vdW and 0.27 (30%) in RPBE. These are too few for a pass.", "A lower arrangement may exist. A fragment that is no step's reactant has seldom had such a start.", "Of 161 random states and tops on covered faces, a search twice as long from another seed found one lower by over 0.1 eV for 29 (18%), by 1.12 eV at most, and only a higher one for 25. It found one for 1 of the 2 that had none.", "In 14 random cases with no spin in the narrower cells, VASP's r²SCAN+rVV10 gave the saddles' heights over their two ends within 0.008 eV of this program's on average (1.0% of their mean size), and 0.04 eV at worst."], "search": "The learned potential PET-MAD relaxed 56 starts, and then 32 changes to the lowest. The starts brought the free molecule down onto the layer or into a hole in it, or took its poses from the clean face, so a lower form may lie behind a barrier. Some were set aside, as it broke up (4 starts). Another learned potential relaxed the lowest again. DFT relaxed 5 of the proposed structures.", "reaction": "Rh(CH2CHCH2)(CO)2(g) → Rh(CH2CHCH2)(CO)2*", "its_energy_eV": {"covered": {"rev-vdW-DF2": -3.55, "r²SCAN+rVV10": -4.09, "optB88-vdW": -3.51, "RPBE": -0.94, "range": "3.15 eV, 104% of their mean size (0.58 eV without RPBE)", "signs": "agree"}, "clean": {"rev-vdW-DF2": -4.3, "r²SCAN+rVV10": -4.9, "optB88-vdW": -4.17, "RPBE": -2.3}}, "rise_from_the_clean_face_eV": {"rev-vdW-DF2": 0.74, "r²SCAN+rVV10": 0.82, "optB88-vdW": 0.66, "RPBE": 1.36, "range": "0.70 eV, 78% of their mean size (0.16 eV without RPBE)", "signs": "agree"}, "entrance": "PET-MAD pressed the molecule through the layer onto the slab and lifted it off in several ways, and DFT relaxed only the highest point of the lowest one or two, with the height of its centre held and springs that keep its bonds from stretching far, which can raise it. A point whose layer then moved by over 0.8 Å is passed over, so the easiest way in may be lower. It lay 4.6 Å from the slab, and at -0.24 eV against the free molecule in rev-vdW-DF2. So no clear barrier over the gas was seen, but the potential may hide one further in.", "in_rev-vdW-DF2": {"bonded": "Rh to 5 Rh; C to 1 Rh (×4)", "bonded_on_the_clean_face": "Rh to 5 Rh; C to 2 Rh; H to 1 Rh; C to 1 Rh (×3)", "bonds_to_the_slab_Å": {"Rh1–Rh(s)": [2.63, 2.65, 2.66, 2.67, 2.71], "C2–Rh(s)": [2.08], "C5–Rh(s)": [2.23], "C10–Rh(s)": [2.05], "C12–Rh(s)": [2.01]}, "own_bonds_Å": {"C2–C5": 1.46, "Rh1–C7": 2.13, "C5–C7": 1.46, "Rh1–C10": 1.99, "C10–O11": 1.18, "Rh1–C12": 1.98, "C12–O13": 1.18}, "bader_charge_e": -0.44, "bader_charges_e": {"Rh1": 0.3, "C2": -0.12, "C5": -0.08, "C7": -0.09, "C10": 0.81, "O11": -1.11, "C12": 0.8, "O13": -1.1}, "work_function_eV": {"the_layer_alone": 4.29, "with_it": 4.8}, "wavenumbers_cm-1": "71 76 89 102 114 130 133 174 193 208 300 328 339 357 389 397 411 424 440 544 606 681 826 891 912 979 988 1129 1168 1313 1386 1410 1763 1784 2934 2947 2965 3018 3040", "to_the_nearest_spectators_Å": ["H8–H(l) 2.24", "O11–C(l) 3.14"], "structure_Å": "Rh1 0.00 0.00 0.81; C2 1.69 -3.52 1.93; H3 2.71 -3.16 2.12; H4 1.47 -4.48 2.43; C5 0.64 -2.52 2.08; H6 -0.30 -2.88 2.53; C7 0.96 -1.12 2.35; H8 2.03 -0.88 2.27; H9 0.52 -0.72 3.27; C10 0.75 1.74 1.41; O11 0.80 2.45 2.35; C12 -1.69 -0.21 1.82; O13 -2.15 -0.21 2.91; Rh(s) -1.06 0.95 -1.50; Rh(s) 1.07 -0.77 -1.49; Rh(s) 1.36 1.80 -0.55; Rh(s) -0.30 -2.54 0.06; Rh(s) -2.44 -0.74 0.02; Rh(s) 1.69 -4.24 -0.03; H(l) 4.15 -1.44 1.76; C(l) 3.89 2.96 2.14"}, "run_times": ["a search for a fragment's layers with the learned potential PET-MAD (152 atoms): 5,100 s on 16 vCPUs (AMD EPYC).", "anneals by molecular dynamics, and relaxations with a learned potential, and not DFT (88 atoms): 55 s on one shared H100.", "relaxations with a learned potential, and not DFT, 2 runs (88 to 101 atoms): 1 s each on one shared H100.", "rev-vdW-DF2 relaxation of a slab in our DFT code, 10 runs (88 to 101 atoms): 121 to 541 s each on 16 vCPUs (AMD EPYC, Intel Xeon).", "rev-vdW-DF2 single point on a slab in our DFT code, with a search for lower electronic states, 7 runs (88 to 101 atoms): 31 to 1,366 s each on 16 vCPUs (AMD EPYC, Intel Xeon).", "a search for a fragment's poses with the learned potential PET-MAD (85 atoms): 1,250 s on 16 vCPUs (AMD EPYC).", "a search for a fragment's poses among spectators with the learned potential PET-MAD (101 atoms): 1,125 s on 16 vCPUs (AMD EPYC).", "r²SCAN+rVV10 single point on a slab in our DFT code, with a search for lower electronic states, 4 runs (88 to 101 atoms): 193 to 610 s each on 16 vCPUs (AMD EPYC, Intel Xeon).", "optB88-vdW single point on a slab in our DFT code, with a search for lower electronic states, 4 runs (88 to 101 atoms): 78 to 167 s each on 16 vCPUs (AMD EPYC, Intel Xeon).", "RPBE single point on a slab in our DFT code, with a search for lower electronic states, 4 runs (88 to 101 atoms): 38 to 207 s each on 16 vCPUs (AMD EPYC, Intel Xeon).", "rev-vdW-DF2 force constants of an adsorbate by finite differences in our DFT code, 3 runs (101 atoms): 445 to 1,486 s each on 16 vCPUs (AMD EPYC, Intel Xeon).", "rev-vdW-DF2 relaxation with a molecule's height held in our DFT code, with the learned potential PET-MAD choosing the steps, 2 runs (101 atoms): 381 to 693 s each on 16 vCPUs (Intel Xeon)."]}